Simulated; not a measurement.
{"material": "amorphous As₁₆Ga₁₀Te₇₄", "nominal_atomic_percent": {"As": 16.0, "Ga": 10.0, "Te": 74.0}, "how_its_cells_were_made": "A learned potential (a NEP) cooled 6 melts of about 100 atoms (starting temperature 1200 K) at 0.7 K/ps, under 0.3 GPa, and another, PET-MAD, annealed them. VASP, in r²SCAN+rVV10 without spin, then relaxed each glass's atoms and volume at 0 K. The melts were cooled under a load, which was chosen to bring six trial glasses near their measured densities. So fast a quench leaves more disorder than a real glass has, and the composition may really crystallise or unmix.", "cell": "Number 6 of 6. One cell's values scatter about the glass's.", "atoms_in_the_cell": {"As": 16, "Ga": 10, "Te": 74}, "structure": {"method": "A learned potential's quench, last relaxed in r²SCAN+rVV10 by our DFT code.", "cubic_cell_side_angstrom": 15.171, "positions_angstrom": {"As": [[6.49, 3.38, 3.52], [13.95, 5.18, 1.49], [3.79, 11.89, 6.35], [7.1, 11.13, 2.66], [14.13, 12.33, 13.75], [7.98, 1.27, 6.6], [10.59, 7.68, 2.61], [6.65, 0.05, 4.91], [1.73, 2.95, 3.8], [10.22, 5.25, 1.94], [9.1, 1.42, 1.93], [3.4, 4.56, 4.71], [0.39, 14.67, 1.29], [0.56, 10.46, 11.23], [9.25, 2.96, 12.48], [2.2, 3.33, 1.39]], "Ga": [[13.84, 11.78, 2.94], [3.2, 8.42, 4.35], [11.83, 13.12, 8.28], [11.73, 15.0, 11.91], [5.42, 12.02, 14.88], [12.05, 14.92, 0.52], [1.01, 1.83, 9.4], [11.14, 14.28, 4.31], [11.3, 5.35, 9.68], [10.31, 6.19, 13.36]], "Te": [[13.52, 14.14, 10.07], [12.5, 0.81, 2.87], [8.67, 4.77, 4.02], [1.57, 6.4, 4.82], [6.71, 2.16, 1.21], [1.28, 12.65, 15.0], [11.66, 7.16, 4.93], [3.48, 1.0, 3.91], [10.25, 1.52, 10.58], [11.63, 11.74, 4.31], [11.26, 7.92, 8.98], [8.43, 5.61, 0.03], [7.0, 14.06, 7.21], [3.32, 10.91, 8.73], [5.28, 12.25, 10.24], [14.5, 5.19, 8.15], [2.81, 0.56, 1.11], [5.57, 6.11, 9.64], [11.91, 2.83, 5.8], [1.53, 8.08, 10.57], [6.53, 2.67, 12.22], [4.84, 5.19, 2.57], [10.86, 15.06, 6.78], [5.12, 8.43, 11.96], [3.95, 1.55, 6.86], [14.89, 2.87, 0.65], [3.7, 8.68, 1.8], [12.14, 4.4, 13.66], [13.4, 10.48, 10.04], [9.58, 0.18, 14.88], [1.82, 3.64, 7.65], [9.33, 8.95, 5.56], [8.04, 11.56, 0.11], [6.41, 8.54, 2.32], [6.18, 3.03, 7.5], [10.29, 4.15, 7.52], [14.74, 9.33, 2.85], [10.63, 8.74, 13.29], [7.37, 14.01, 12.0], [12.73, 8.4, 1.14], [1.44, 6.54, 13.91], [8.6, 14.32, 3.29], [4.85, 12.36, 2.3], [14.79, 15.13, 6.06], [6.93, 10.07, 10.68], [9.76, 12.37, 9.76], [12.46, 12.23, 0.64], [3.87, 10.32, 13.67], [1.28, 6.24, 1.59], [2.67, 14.9, 9.26], [0.96, 2.76, 11.86], [13.54, 0.45, 13.68], [9.06, 5.28, 11.16], [6.13, 10.72, 5.85], [13.54, 4.9, 4.19], [5.61, 14.51, 14.06], [3.01, 1.0, 12.78], [1.92, 13.87, 11.91], [0.93, 13.26, 7.63], [14.42, 9.7, 13.38], [0.06, 7.81, 8.25], [8.72, 7.87, 7.97], [6.39, 0.82, 10.26], [8.33, 8.7, 15.0], [13.75, 1.32, 8.55], [3.8, 5.21, 13.37], [3.87, 7.14, 7.74], [1.86, 10.33, 5.46], [3.17, 4.56, 10.71], [13.4, 4.89, 11.15], [0.67, 13.41, 3.61], [5.53, 7.93, 5.65], [13.22, 11.16, 7.27], [10.74, 12.59, 12.33]]}}, "density": {"method": "The volume that VASP's r²SCAN+rVV10 gave after the learned potential's quench.", "known_error": "It was about 4% under the measured density in 32 chalcogenide glasses and films.", "g_per_cm3": 5.39}, "thermal_conductivity": {"method": "Calculated by the harmonic theory of Allen and Feldman, in r²SCAN+rVV10 without spin, by our plane-wave PAW DFT code. That relaxed the cell's atoms again at its volume, to 0.003 eV/Å, and found its force constants by perturbation theory, at 420 eV and Γ. They were interpolated to 4×4×4 wavevectors. The long-ranged forces of the Born charges are left out in this cell, where the filled and empty levels at that k-point, which may be a defect's, lie within 0.5 eV, and the levels there are smeared by 0.05 eV. A mode's diffusivity sums its couplings to the others by the heat flux, and we gave that sum's delta function a Gaussian's standard deviation of 0.27 meV, which is four spacings of the lower half of the modes. The modes have Bose–Einstein statistics, and the structure is frozen at every temperature. Anharmonicity, the long free paths of sound waves, any electrons' heat and a film's interfaces are left out.", "known_error": "It usually reads low, and it failed its check on changes. For about 35 chalcogenide glasses and films at room temperature, it gave a median of about 0.75 of the measured value, and 0.6 to 1.15 for eight in ten. Most bulk selenides read about 0.7, as did Ge₂Sb₂Te₅, the best-measured film, while one laboratory's films and two Te-rich glasses mostly read high. It followed the changes among bulk Ge–Ga–Se glasses, but among like tellurides it did worse than assuming none. Other temperatures are unchecked, and many such glasses soften or crystallise below 600 K.", "at_300_k_w_per_m_k": 0.123, "along_x_y_and_z_at_300_k_w_per_m_k": [0.106, 0.133, 0.131], "by_temperature_w_per_m_k": {"100 K": 0.117, "150 K": 0.121, "200 K": 0.122, "250 K": 0.123, "300 K": 0.123, "400 K": 0.124, "500 K": 0.124, "600 K": 0.124}}, "run_times": ["r²SCAN+rVV10 relaxation, perturbation theory and Allen–Feldman sums in our DFT code (100 atoms): 4,390 s on 16 vCPUs (AMD EPYC)."]}